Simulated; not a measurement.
{"formula": "Ba2CaTeO6", "space_group": "Fm-3m", "property": "point defect", "of": {"defect": "O vacancy"}, "method": {"name": "HSE06 supercell at one k-point, with the atoms held where r²SCAN left them after a search in PBEsol, and corrected for its size", "program": "VASP 6.6.1, with our DFT code for the band gap and the permittivities, and pydefect 0.10.1 for the correction", "known_error": "Seven anion vacancies' levels were 0.5 eV from measured ones on average."}, "notes": ["Charges from +2 to 0 were calculated, in a supercell of 60 atoms whose images lie 10.3 Å apart. There, at one mean-value k-point, away from Γ, VASP relaxed seven defect structures with PBEsol, and then, with r²SCAN, the best at each charge that the defect held. A relaxation stops, often at its first step in the second functional, once it is predicted to gain under 4 meV more in the first or 8 meV in the second, and that gain is counted. One that runs out of steps may have up to 50 meV left. The size correction (after Kumagai and Oba) uses a static permittivity of 17.1.", "VASP then ran HSE06 on three of the defect's structures and on the perfect cell, with the atoms held. Those are the states that were stable in r²SCAN or might become so, and the hybrid hasn't tested any other charge. The valence-band top is the perfect cell's highest level, moved by r²SCAN's step from its k-point to the true top, and the gap of 5.2 eV is HSE06's by our DFT code. These values leave out spin–orbit coupling, which hardly changes the ground state's gap.", "The remaining notes are on the crystal's structure and ground state.", "The gap in r²SCAN is typically 20 to 30% too narrow, by our tests."], "caution": "Some of these results are doubtful; see the notes after them.", "structure": {"cell": {"a": 8.409}, "sites": [["Ba", "8c", 0.25, 0.25, 0.25], ["Ca", "4a", 0, 0, 0], ["Te", "4b", 0.5, 0.5, 0.5], ["O", "24e", 0.2705, 0, 0]], "relaxed_in": "r²SCAN", "starting_structure": "a calculated one from the Materials Project"}, "values": {"host_band_gap_eV": 5.22, "stable_charges": [2, 1, 0], "further_charges_may_be_stable": true, "transition_levels": [{"charges": "+2/+1", "above_valence_band_eV": 2.22, "below_conduction_band_eV": 3.0}, {"charges": "+1/0", "above_valence_band_eV": 2.32, "below_conduction_band_eV": 2.9}]}, "ground_state": {"method": "r²SCAN", "program": "our DFT code", "energy_above_hull_meV_per_atom": 0, "magnetic_order": "none"}, "notes_on_the_results": {"notes": ["As the Fermi level rises through the gap, the defect's charge goes from +2 to +1, then 0. (+2/+1) lies 2.22 eV above the valence-band top and 3.00 eV below the conduction-band bottom. (+1/0) lies 2.32 eV above the valence-band top and 2.90 eV below the conduction-band bottom. No negative state was found to be stable in the gap.", "Counting from the valence-band top, the study from r²SCAN's energies, in the same gap, has (+2/+1) at 2.13 eV; (+1/0) at 2.36 eV.", "At a charge of +2, its nearest Te (at first 1.93 Å away) moves about 0.1 Å outwards, and its nearest Ca (at first 2.27 Å away) moves about 0.1 Å outwards. At a charge of +1, with one unpaired electron and 93% of the atoms' spin on one Te and four O, its nearest Te (at first 1.93 Å away) moves by under 0.05 Å on average, and its nearest Ca (at first 2.27 Å away) moves about 0.1 Å outwards. At a charge of 0, its nearest Te (at first 1.93 Å away) moves about 0.15 Å inwards, and its nearest Ca (at first 2.27 Å away) moves about 0.1 Å outwards.", "No run was made at a negative charge, since the search stops where PBEsol shows no level of the defect's own for more electrons, so such a state isn't ruled out.", "The charge +1 is stable by only 0.05 eV, which is within this method's error, so it may not be stable at all. HSE06 often makes so wide a gap too narrow, by a few tenths of an eV or, in the widest, by over 2 eV, so levels may lie further from one edge or both than is given, and one just inside the true gap may be missed."]}, "run_times": {"this_property": ["Our DFT code, HSE06 single point with band energies (10 atoms, 4×4×4 k-mesh, bands at 1 k-point): 30 s on 16 vCPUs (AMD EPYC).", "Our DFT code, r²SCAN single point with band energies (10 atoms, 5×5×5 k-mesh, bands at 4 k-points): 4 s on 4 vCPUs (AMD EPYC).", "Our DFT code, r²SCAN DFPT Γ-point phonons, permittivity and Born charges with their ground state (10 atoms, 4×4×4 k-mesh, further k-points of its own for the field's response): 63 s on 4 vCPUs (Intel Xeon Platinum 8488C).", "pydefect, finite-size charge corrections, 8 runs: 2 s each on 4 vCPUs, summing to 16 s.", "Its runs, timed or not, include those on the perfect crystal, and the semilocal search for the defect's structures."]}}